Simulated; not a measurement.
{"material": "NbIr on InGaP₂(110)", "family": "metallic compounds on III–V and II–VI semiconductors", "design": {"semiconductor": "InGaP2", "face": "(110)", "contact": "NbIr"}, "name": "NbIr on InGaP₂(110)", "semiconductor": "InGaP2", "semiconductor_face": "(110)", "contact": "NbIr", "contact_structure": "relaxed from COD 2310164", "contact_space_group": "P4/mmm", "spin": "none, so any magnetic order is left out", "terminating_element": null, "segregated_element": null, "method": "Periodic cells of alternating semiconductor and contact, each with two interfaces and its own orientation of the contact, which takes the strain. The learned potential PET-MAD chose each cell's endings and arrangement. Our DFT code then relaxed all but the semiconductor's middle in r²SCAN (PAW, 480 eV). A barrier joins r²SCAN's Fermi level to the bulk's HSE06 band edges through the electrostatic potential in that middle, with spin–orbit coupling in the valence edge. It and the interface energy are means of the cell's two interfaces. The interface energy is against the bulk semiconductor and the strained contact, whose strain energy is the learned potential's, at the chemical potentials given, which are in the middle of any range that is left free, and against the pure element for any added atoms. That with no reservoir has each cell at the potentials that favour it least, of those that the two crystals allow with the difference between the two mixed elements held as given. A relaxation has settled once its forces are under 0.12 eV/Å and the next step promises under 0.03 eV, or once they are under 0.35 eV/Å and two steps have gained under 0.03 eV.", "check_against_measurements": {"summary": "This method failed its comparison with measurements on such contacts. Against 47 published barriers of cleanly laid contacts on III–V crystals, nearly all pure metals and two on an antimony-covered face, it was 0.30 eV off (root mean square), and 0.19 eV too low on average. The difference between two contacts on one crystal was 0.22 eV off, which is worse than the 0.17 eV of predicting none, though the difference between two semiconductors under one metal did beat that. These compounds, the ordered alloys and interface energies are unchecked. So these values are this method's, and aren't known to be a real contact's.", "properties": {}}, "notes": ["every interface is clean and at 0 K; the search lets the outer 3 to 4 Å of each crystal mix, which for a reactive metal can take up most or all of the contact, as that may be only 11 Å thick", "the search is short and can miss the lowest arrangement, and the barriers have no image lowering or band bending", "the k-mesh is shifted to leave out the zone's centre, so states at a band's very edge aren't sampled; a negative barrier means that the Fermi level lies in the band, and its size is rough", "VASP supplied the band edges' small steps from the k-mesh to the true extrema, and the spin–orbit shift", "the two mixed elements' chemical potentials differ as the energies of formation of InP and GaP do, or as nearly as the contact allows", "InGaP₂ is an ordered crystal, which stands for the alloy with equal parts"], "caution": "Some of these results are doubtful; see the notes after them.", "electron_barrier_eV": 0.46, "hole_barrier_eV": 1.27, "hse06_band_gap_eV": 1.73, "interface_energy_J_per_m2": -0.02, "interface_energy_with_no_reservoir_J_per_m2": 0.63, "values_are": "means over the cells", "cells_without_a_result": 0, "barrier_standard_error_eV": 0.14, "barrier_standard_error_is": "from the 0.14 eV by which such a contact's cells usually scatter", "chemical_potentials_against_the_elements_eV": {"In": -0.35, "Ga": -0.64, "P": -0.35, "Nb": -0.59, "Ir": -0.59}, "cells": [{"contact_face": "(100)", "contact_strains_percent": [3.4, -0.1], "area_angstrom2": 45.7, "formula": "Ga12In10Ir16Nb20P26", "electron_barrier_eV": 0.46, "hole_barrier_eV": 1.27, "interface_energy_J_per_m2": -0.02, "k_mesh": [4, 4, 1], "largest_force_eV_per_angstrom": 0.09, "relaxation_settled": true, "thickest_mixed_layer_angstrom": 0.0, "contact_atoms": 36, "contact_atoms_over_3.6_angstrom_from_the_semiconductors": 20, "structure_from_the_learned_potential": {"lattice_angstrom": [[4.002, 5.714, 0.0], [-4.002, 5.714, 0.0], [-0.007, -5.737, 36.075]], "species": ["Nb", "Nb", "Nb", "Nb", "Ir", "Ir", "Ir", "Ir", "Nb", "Nb", "Nb", "Nb", "P", "P", "P", "P", "Ga", "Ga", "In", "In", "P", "P", "Ga", "P", "Ga", "P", "P", "In", "P", "In", "Ga", "P", "Ga", "P", "P", "In", "P", "In", "Ga", "P", "Ga", "P", "P", "In", "P", "In", "Ga", "P", "Ga", "P", "P", "P", "In", "In", "Ga", "Ga", "P", "P", "P", "P", "Nb", "Nb", "Nb", "Nb", "Ir", "Ir", "Ir", "Ir", "Nb", "Nb", "Nb", "Nb", "Ir", "Ir", "Ir", "Ir", "Nb", "Nb", "Nb", "Nb", "Ir", "Ir", "Ir", "Ir"], "cartesian_positions_angstrom": [[-1.998, 8.45, -15.256], [2.004, 8.449, -15.256], [2.002, 5.588, -15.224], [-2.0, 5.589, -15.224], [-0.003, 4.159, -13.801], [-0.003, 9.872, -13.801], [0.002, 1.28, -13.76], [0.003, 6.993, -13.76], [-1.999, 8.381, -12.387], [2.003, 8.382, -12.386], [2.005, 5.563, -12.38], [-1.997, 5.562, -12.379], [0.004, 3.989, -11.458], [0.003, 9.702, -11.458], [-1.995, 7.076, -10.185], [2.007, 7.076, -10.184], [0.006, 11.505, -9.867], [0.006, 5.791, -9.867], [-1.995, 8.554, -8.042], [2.007, 8.554, -8.042], [0.007, 10.105, -7.967], [0.007, 4.392, -7.967], [4.002, 5.714, -6.003], [-2.001, 7.021, -6.003], [0.0, 5.714, -6.003], [2.001, 7.021, -6.003], [0.0, 10.119, -4.002], [2.001, 2.857, -4.002], [0.0, 4.406, -4.002], [-2.001, 2.857, -4.002], [4.002, 5.714, -2.001], [-2.001, 7.021, -2.001], [0.0, 5.714, -2.001], [2.001, 7.021, -2.001], [0.0, 10.119, 0.0], [2.001, 2.857, 0.0], [0.0, 4.406, 0.0], [-2.001, 2.857, 0.0], [4.002, 5.714, 2.001], [-2.001, 7.021, 2.001], [0.0, 5.714, 2.001], [2.001, 7.021, 2.001], [0.0, 10.119, 4.002], [2.001, 2.857, 4.002], [0.0, 4.406, 4.002], [-2.001, 2.857, 4.002], [4.002, 5.714, 6.003], [-2.001, 7.021, 6.003], [0.0, 5.714, 6.003], [2.001, 7.021, 6.003], [-0.002, 4.386, 7.963], [-0.002, 10.1, 7.964], [-2.003, 8.549, 8.041], [1.999, 8.549, 8.041], [-0.008, 5.782, 9.866], [-0.008, 11.495, 9.866], [-2.01, 7.064, 10.18], [1.992, 7.064, 10.18], [-0.006, 3.978, 11.453], [-0.005, 9.692, 11.453], [-2.01, 5.553, 12.371], [1.992, 5.552, 12.371], [-2.009, 8.371, 12.378], [1.994, 8.371, 12.38], [-0.009, 1.265, 13.755], [-0.011, 6.979, 13.755], [-0.013, 9.857, 13.798], [-0.013, 4.143, 13.798], [1.992, 5.571, 15.216], [-2.01, 5.569, 15.217], [-2.009, 8.433, 15.248], [1.994, 8.432, 15.248], [-0.008, 6.997, 16.618], [-0.009, 9.856, 16.619], [-0.008, 1.284, 16.618], [-0.009, 4.143, 16.619], [-2.007, 8.425, 18.034], [1.995, 5.57, 18.034], [1.995, 8.425, 18.034], [-2.007, 5.569, 18.035], [-0.007, 6.995, 19.452], [-0.009, 9.854, 19.452], [-0.007, 1.281, 19.452], [-0.008, 4.14, 19.452]]}, "structure_relaxed_in_r2scan": {"lattice_angstrom": [[4.002, 5.714, 0.0], [-4.002, 5.714, 0.0], [-0.0, -5.752, 36.03]], "species": ["Nb", "Nb", "Nb", "Nb", "Ir", "Ir", "Ir", "Ir", "Nb", "Nb", "Nb", "Nb", "P", "P", "P", "P", "Ga", "Ga", "In", "In", "P", "P", "Ga", "P", "Ga", "P", "P", "In", "P", "In", "Ga", "P", "Ga", "P", "P", "In", "P", "In", "Ga", "P", "Ga", "P", "P", "In", "P", "In", "Ga", "P", "Ga", "P", "P", "P", "In", "In", "Ga", "Ga", "P", "P", "P", "P", "Nb", "Nb", "Nb", "Nb", "Ir", "Ir", "Ir", "Ir", "Nb", "Nb", "Nb", "Nb", "Ir", "Ir", "Ir", "Ir", "Nb", "Nb", "Nb", "Nb", "Ir", "Ir", "Ir", "Ir"], "cartesian_positions_angstrom": [[-2.001, 8.462, -15.29], [2.001, 8.458, -15.29], [2.001, 5.578, -15.27], [-2.001, 5.583, -15.27], [-0.001, 4.172, -13.77], [0.001, 9.885, -13.77], [-0.0, 1.276, -13.732], [0.0, 6.989, -13.732], [-2.001, 8.363, -12.396], [2.001, 8.362, -12.396], [2.001, 5.558, -12.38], [-2.001, 5.558, -12.379], [-0.0, 3.973, -11.437], [0.0, 9.687, -11.437], [-2.001, 7.079, -10.154], [2.001, 7.078, -10.154], [0.0, 11.498, -9.892], [-0.0, 5.784, -9.892], [-2.001, 8.562, -8.041], [2.001, 8.562, -8.041], [0.0, 10.118, -7.962], [0.0, 4.404, -7.962], [4.002, 5.714, -6.003], [-2.001, 7.021, -6.003], [0.0, 5.714, -6.003], [2.001, 7.021, -6.003], [0.0, 10.119, -4.002], [2.001, 2.857, -4.002], [0.0, 4.406, -4.002], [-2.001, 2.857, -4.002], [4.002, 5.714, -2.001], [-2.001, 7.021, -2.001], [0.0, 5.714, -2.001], [2.001, 7.021, -2.001], [0.0, 10.119, 0.0], [2.001, 2.857, 0.0], [0.0, 4.406, 0.0], [-2.001, 2.857, 0.0], [4.002, 5.714, 2.001], [-2.001, 7.021, 2.001], [0.0, 5.714, 2.001], [2.001, 7.021, 2.001], [0.0, 10.119, 4.002], [2.001, 2.857, 4.002], [0.0, 4.406, 4.002], [-2.001, 2.857, 4.002], [4.002, 5.714, 6.003], [-2.001, 7.021, 6.003], [0.0, 5.714, 6.003], [2.001, 7.021, 6.003], [0.0, 4.403, 7.964], [0.0, 10.117, 7.964], [-2.001, 8.56, 8.043], [2.001, 8.56, 8.043], [0.001, 5.782, 9.895], [0.0, 11.496, 9.895], [-2.001, 7.076, 10.158], [2.001, 7.077, 10.158], [0.0, 3.972, 11.442], [0.0, 9.686, 11.442], [-2.001, 5.557, 12.385], [2.001, 5.558, 12.384], [-2.001, 8.362, 12.399], [2.001, 8.362, 12.4], [0.0, 1.271, 13.736], [0.0, 6.984, 13.736], [-0.0, 9.881, 13.775], [0.001, 4.168, 13.775], [2.001, 5.584, 15.275], [-2.001, 5.578, 15.276], [-2.001, 8.458, 15.293], [2.001, 8.462, 15.293], [-0.0, 6.992, 16.581], [-0.003, 9.85, 16.584], [0.0, 1.278, 16.581], [0.003, 4.136, 16.584], [-2.001, 8.404, 18.016], [2.001, 5.55, 18.018], [2.001, 8.413, 18.016], [-2.001, 5.538, 18.017], [-0.001, 6.976, 19.454], [-0.004, 9.835, 19.45], [0.0, 1.263, 19.454], [0.003, 4.121, 19.45]]}}], "notes_on_the_results": {"notes": ["in cell 1 the two interfaces together are rich in the semiconductor's anions, as the search could choose among a face's endings and add atoms; a real contact with fewer to draw on could have another barrier", "a negative interface energy may mean that the two crystals gain by reacting, or may come from where a free chemical potential was put in its range. The barrier is that of the arrangements found, and another search could give a different one", "the search could add or remove atoms at the chemical potentials given, as if from a reservoir, and the interface energy includes what that gained; had the two crystals been their only source, with pure elements left over or the alloy's proportions shifted, the same cells would give 0.63 J/m², or less if those elements reacted in turn"]}, "run_times": ["structure search with the learned potential PET-MAD, 6 runs (84 to 206 atoms): 431 to 944 s each on 16 vCPUs (AMD EPYC).", "r²SCAN relaxation in our DFT code (84 atoms): 167 s on 16 vCPUs (Intel Xeon).", "r²SCAN single point in our DFT code (84 atoms): 253 s on 16 vCPUs (Intel Xeon)."]}